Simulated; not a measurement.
{"formula": "ZrZn4", "space_group": "Fm-3m", "property": "electric field gradients and quadrupole couplings", "method": {"name": "r²SCAN", "program": "dft", "known_error": "In our tests on 74 crystals, 83 quadrupole couplings of various elements lay typically 10% from the measured ones, and within 25% four times in five, though small ones can be far off."}, "notes": ["The gradients are for atoms at rest. Vzz is the tensor's principal value of largest size. A coupling is the size of eQVzz/h, for the isotope's tabulated quadrupole moment Q (Stone, IAEA, INDC(NDS)-0833, 2021). A site's number counts its element's sites in the structure's order."], "caution": "Some of these results are doubtful; see the notes after them.", "values": {"sites": {"Zr": {"Vzz_1e21_V_per_m2": 3.79, "asymmetry": 0.0, "isotope": "91Zr", "quadrupole_coupling_size_MHz": 16.1, "highest_NQR_line_MHz": 4.84}, "Zn1": {"Vzz_1e21_V_per_m2": 0.0}, "Zn2": {"Vzz_1e21_V_per_m2": 0.0}, "Zn3": {"Vzz_1e21_V_per_m2": -3.84, "asymmetry": 0.05, "Vzz_axis": "along ⟨110⟩", "isotope": "67Zn", "quadrupole_coupling_size_MHz": 11.3, "highest_NQR_line_MHz": 3.4}, "Zn4": {"Vzz_1e21_V_per_m2": 3.72, "asymmetry": 0.0, "Vzz_axis": "along ⟨111⟩", "isotope": "67Zn", "quadrupole_coupling_size_MHz": 11.0, "highest_NQR_line_MHz": 3.29}, "Zn5": {"Vzz_1e21_V_per_m2": 1.46, "asymmetry": 0.0, "Vzz_axis": "along ⟨111⟩ (towards a neighbouring Zn)", "isotope": "67Zn", "quadrupole_coupling_size_MHz": 4.3, "highest_NQR_line_MHz": 1.29}}}, "structure": {"cell": {"a": 12.309}, "sites": [["Zr", "24e", 0.2206, 0, 0], ["Zn", "4a", 0, 0, 0], ["Zn", "4b", 0.5, 0.5, 0.5], ["Zn", "24d", 0, 0.25, 0.25], ["Zn", "32f", 0.158, 0.158, 0.158], ["Zn", "32f", 0.3721, 0.3721, 0.3721]], "relaxed_in": "r²SCAN", "starting_structure": "a guess, made by putting other elements into another crystal's structure, and relaxing or resizing it with learned potentials"}, "ground_state": {"method": "r²SCAN", "program": "dft", "energy_above_hull_meV_per_atom": 0, "magnetic_order": "none"}, "notes_on_the_results": {"notes": ["At Zr, a coarser mesh of k-points may change the gradient by up to a quarter, or by 0.04 × 10²¹ V/m² where it is small.", "The remaining notes are on the crystal's structure and ground state.", "Learned potentials relaxed some other structures of this formula and put them higher, and DFT didn't calculate them, so one may still be lower."]}, "run_times": {"this_property": ["r²SCAN single point with electric field gradients (30 atoms, 6×6×6 k-mesh): 9 s on 16 vCPUs (AMD EPYC).", "r²SCAN single point with electric field gradients (30 atoms, 5×5×5 k-mesh): 35 s on 4 vCPUs (Intel Xeon).", "Together these used 4.7 vCPU-minutes."]}}